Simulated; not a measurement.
{"series": "Guests put into the same voids of amorphous Mo₂C, in which only the guest changes", "guest": "Ga", "host": "amorphous Mo₂C", "what": "One extra Ga atom, put in turn into each cell's roomiest void and the roomiest that lies 4.5 Å or more from that, and the lowest way that was found out of the place in which it comes to rest. That can be the site of a host atom, which it has pushed away. These are single hops, often uphill or with neighbours moving too, and not a path across the film.", "method": "Plane-wave PAW DFT in our DFT code, in neutral cells at the host's own lattice, with a Gaussian smearing of 0.1 eV and no vibrational terms. r²SCAN relaxed the atoms to about 0.025 eV/Å, and ran climbing-image elastic bands to 0.06, at the one k-point (¼, ¼, ¼) and without the program's default test that a top has only one unstable direction. Its energies are single points with a search for lower electronic states, on a shifted 2×2×2 mesh, with a smooth cutoff centred on 510 eV, and are extrapolated to no smearing. PBEsol and RPBE have the same structures, scaled to the host's volume in that functional, with no relaxation or search of their own, so a very low barrier can come out negative. They start from r²SCAN's state, or for a foreign guest from V to Ni afresh, with a moment on it.", "search": "The learned potential PET-MAD-S 1.6 let the guest fall, up to six times, to any lower state that it found within 2 Å or behind a barrier under 0.3 eV. It then pulled it in up to 16 directions until it rested in a well 2 Å or more away, and relaxed up to six of those paths. r²SCAN ran up to four of the lowest. From r²SCAN's start, another learned potential then made bands to up to 32 points around the guest, and r²SCAN ran up to three of the lowest. Where r²SCAN met a lower start, both searches proposed again from there, for up to six rounds in all. r²SCAN's lowest band from the last start that moves the guest 1.8 Å or more is given, with any that ends in a well preferred. In 1 of the voids a like guest's result pointed to a much lower path or site, so its path, or its whole structure with this guest in its place, was tried too, with more rounds from any lower start. ", "definitions": "The solution energy is the cell's with the guest, less the host's and that of an atom of the guest's element. Where the host relaxed to a lower state once the guest was taken out, that state is the reference (host_settled_by_eV). The barrier is the path's top over its start, and the top over the element is the sum of those two. Any settling of the glass along the path counts in its top and end. An element's reference is its crystal, relaxed in each functional: orthorhombic (α) Ga. A rate is (kT/h) exp(−barrier/kT), with that prefactor assumed, for a guest that is already at the start. It ignores the hop back, and so is no rate of diffusion. Neighbours lie within 0.45 Å of the sum of the two covalent radii. Charges and volumes are Bader's, and are null where the program warned of unstable basins at or beside the guest, and for Be, whose charges proved erratic. Moments are Hirshfeld's, and in a host that is otherwise no magnet a small one on the cell alone may be an artefact. atoms_near lists those within 3.6 Å of the guest, by their x, y and z from it in Å. band is at the one k-point, and gives each image's distance of the guest from its start in Å, and its energy in eV. Of the other bands, an unfinished one was usually stopped as too high, so its top is no saddle, and one to no well ends under 0.05 eV below its top. band's_warnings are the program's own codes. estimated_change_at_a_relaxed_volume_eV comes from the pressures and the bulk modulus, and isn't included in any value.", "lab_check": "This missed its check. It rests on three loose measurements of Cu's activation energy, with a mark of 25% on average. The last probably includes the energy of solution, and our mean top over the element is 58% under it. We found no value that we could use for amorphous Ta–N, Ta–Si–N, Ti–Si–N, W–N or a carbide. In 32 scored cases in metallic glasses the same barrier was on average 53% off, and too low in all. So these single hops' barriers and rates shouldn't be taken for those of long-range diffusion. No solution energy was checked.", "known_errors": "Sites differ, so in nitrides and carbides a case's mean solution energy has a standard error of about 0.24 eV (34% of its typical size), and its mean barrier one of 0.23 eV (18%). In other hosts those are 0.16 eV (26%) and 0.18 eV (16%). A missed path leaves a barrier too high, and a missed site leaves a solution energy too high and usually its barrier too low. A settling of the glass that no run exposed counts as binding, and leaves a solution energy too low. The later rounds of the search lowered the first round's top by over 0.1 eV in 161 of 791 voids. In 5% of hops the motion across the top is chiefly the host's, so the barrier of the guest's own step may differ. In 15 cases, a search twice as hard from another seed moved 90 solution energies by a mean of 0.24 eV (31% of their mean size): 22 down and 14 up by over 0.1 eV, and at worst by 2.0. It moved 88 barriers by a mean of 0.29 eV (22% of their mean size): 22 down and 24 up by over 0.1 eV, and at worst by 2.5. It moved those 15 cases' mean barriers by a mean of 0.16 eV (12% of their mean size). Going from the one k-point to the mesh moved 1309 barriers of voids and vacancies by a mean of 0.05 eV (5% of their mean size), and a 3×3×3 mesh then moved 16 voids' barriers by a mean of 0.02 eV (1% of their mean size). VASP's r²SCAN, on the same structures, differed from 23 barriers by a mean of 0.005 eV (0.5% of their mean size). The test of a top's order left 13 voids' barriers unchanged, 12 of them in metallic glasses. Three more, in trial cells of nitrides, gave no comparison, as the repeat found a lower start. No larger cell was tried.", "the_host": {"cells": "3 periodic cells with no surface, chosen from four or five for a low energy and no strong Bragg peak, though so small a cell can be partly ordered or demixed. Learned potentials quenched them from the melt (NEP89, under 1 GPa, at about 40 and 200 K/ps). The learned PET-MAD-S 1.6 annealed each briefly and kept whichever of 470 or more local disturbances, swaps of unlike atoms among them, lowered it, and r²SCAN relaxed it to about zero stress. Such a glass can still settle further, and a deposited film can be more porous, less pure or crystalline.", "atoms_in_a_cell": {"C": 36, "Mo": 72}, "in_r²SCAN_without_spin": {"density_g_cm3": 9.02, "one_cell's_rough_bulk_modulus_GPa": 280, "states_at_the_Fermi_level_per_eV_and_atom": 0.53, "mean_Bader_charges_e": {"C": -1.48, "Mo": 0.74}}}, "over_the_voids": {"solution_energy_eV": {"count": 6, "mean": {"r²SCAN": 1.12, "PBEsol": 0.95}, "r²SCAN's_range": [0.1, 1.8], "r²SCAN's_standard_error": 0.29, "methods'_agreement_beyond_0.05_eV": {"on_each_member's_sign": {"agree": 5, "disagree": 0, "too_close_to_tell": 1}, "on_each_pair's_order": {"agree": 15, "disagree": 0}}}, "barrier_eV": {"count": 6, "mean": {"r²SCAN": 1.42, "PBEsol": 1.41, "RPBE": 1.38}, "r²SCAN's_range": [0.84, 2.31], "r²SCAN's_standard_error": 0.2, "methods'_agreement_beyond_0.05_eV": {"on_each_member's_sign": {"agree": 6, "disagree": 0}, "on_each_pair's_order": {"agree": 13, "disagree": 1, "too_close_to_tell": 1}}}, "top_over_the_element_eV": {"count": 6, "mean": {"r²SCAN": 2.55, "PBEsol": 2.37, "RPBE": 2.56}, "r²SCAN's_range": [1.61, 3.18], "r²SCAN's_standard_error": 0.21, "methods'_agreement_beyond_0.05_eV": {"on_each_member's_sign": {"agree": 6, "disagree": 0}, "on_each_pair's_order": {"agree": 13, "disagree": 0, "too_close_to_tell": 2}}}}, "voids": [{"cell": 1, "solution_energy_eV": {"r²SCAN": 0.1, "PBEsol": -0.05, "RPBE": 0.22}, "barrier_eV": {"r²SCAN": 1.51, "PBEsol": 1.42, "RPBE": 1.52}, "top_over_the_element_eV": {"r²SCAN": 1.61, "PBEsol": 1.37, "RPBE": 1.74}, "end_over_start_eV": {"r²SCAN": 0.79, "PBEsol": 0.91, "RPBE": 0.87}, "log10_of_the_hop's_rate_per_s": {"100 °C": {"r²SCAN": -7.4, "PBEsol": -6.3, "RPBE": -7.6, "spread": 1.3}, "400 °C": {"r²SCAN": 1.9, "PBEsol": 2.5, "RPBE": 1.8, "spread": 0.7}}, "in_r²SCAN": {"start's_distance_from_the_void_Å": 0.8, "at_the_start": {"neighbours": {"Mo": {"count": 7, "shortest_Å": 2.51, "mean_Å": 2.67}}, "charge_e": -0.24, "volume_Å³": 15.1, "moment_μB": 0.0, "atoms_near": "Mo 0.02 -1.74 1.81; Mo -1.58 1.06 -1.67; Mo 1.38 2.12 0.32; Mo 2.29 -0.78 -1.04; Mo -2.44 -0.43 0.91; C -1.02 -2.21 -1.09; Mo -0.06 -1.15 -2.53; Mo -1.21 1.82 2.12; C 2.78 1.26 -1.12; Mo 0.82 -3.21 -0.53; C 2.61 1.25 1.78; Mo 1.47 1.46 -2.73; Mo 2.57 -0.93 2.14; C 0.85 -0.39 3.36; C -0.49 0.73 -3.39; C -2.99 1.74 0.73"}, "host_atoms_displaced_over_1_Å_at_the_start": {"C": 1, "Mo": 2}, "rise_in_the_cell's_pressure_on_insertion_GPa": 2.54, "estimated_change_at_a_relaxed_volume_eV": {"solution_energy": -0.1, "barrier": 0.04}, "at_the_top": {"neighbours": {"C": {"count": 1, "shortest_Å": 2.36, "mean_Å": 2.36}, "Mo": {"count": 6, "shortest_Å": 2.41, "mean_Å": 2.6}}, "charge_e": -0.07, "volume_Å³": 14.5, "moment_μB": 0.0}, "moving_most_across_the_top": "the guest", "at_the_end": {"neighbours": {"C": {"count": 1, "shortest_Å": 2.21, "mean_Å": 2.21}, "Mo": {"count": 7, "shortest_Å": 2.51, "mean_Å": 2.68}}, "charge_e": -0.01, "volume_Å³": 14.0, "moment_μB": 0.0}, "jump_Å": 2.42, "neighbours_left_behind": 4, "other_atoms_that_moved_over_1_Å": ["Mo 2.2", "C 1.4"], "band": [[0.0, 0.0], [0.1, 0.16], [0.1, 0.25], [0.1, 0.06], [0.1, 0.23], [0.1, 0.28], [0.8, 1.0], [1.9, 1.47], [2.5, 1.39], [2.6, 0.79], [2.4, 0.78]], "band's_warnings": ["neb_end_point"], "other_bands'_tops_eV": ["1.55", "1.55", "3.92 (unfinished)", "6.34 (unfinished)"], "moved_with_spin": false, "rise_in_the_cell's_pressure_from_start_to_top_GPa": -0.56}}, {"cell": 1, "solution_energy_eV": {"r²SCAN": 0.39, "PBEsol": 0.39, "RPBE": 0.57}, "barrier_eV": {"r²SCAN": 2.31, "PBEsol": 2.35, "RPBE": 2.16}, "top_over_the_element_eV": {"r²SCAN": 2.7, "PBEsol": 2.74, "RPBE": 2.73}, "end_over_start_eV": {"r²SCAN": 2.13, "PBEsol": 2.2, "RPBE": 1.99}, "log10_of_the_hop's_rate_per_s": {"100 °C": {"r²SCAN": -18.3, "PBEsol": -18.8, "RPBE": -16.3, "spread": 2.5}, "400 °C": {"r²SCAN": -4.2, "PBEsol": -4.4, "RPBE": -3.0, "spread": 1.4}}, "in_r²SCAN": {"start's_distance_from_the_void_Å": 0.5, "at_the_start": {"neighbours": {"C": {"count": 1, "shortest_Å": 2.08, "mean_Å": 2.08}, "Mo": {"count": 9, "shortest_Å": 2.51, "mean_Å": 2.69}}, "charge_e": -0.04, "volume_Å³": 12.5, "moment_μB": 0.0, "atoms_near": "C -0.42 2.01 -0.37; Mo 0.97 -0.24 2.31; Mo 2.16 -0.46 -1.23; Mo -2.31 0.91 -0.64; Mo -1.17 -2.40 -0.02; Mo 1.67 2.10 0.33; Mo -1.85 -0.36 1.95; Mo 0.12 1.52 -2.27; Mo -0.42 -1.45 -2.29; C 1.02 -2.36 -0.95; C -0.29 -1.96 2.00; Mo -0.87 2.40 1.59; C -2.87 -1.30 0.21; Mo 1.70 -2.56 1.11; C 2.50 1.27 2.10"}, "host_atoms_displaced_over_1_Å_at_the_start": {}, "rise_in_the_cell's_pressure_on_insertion_GPa": 2.85, "estimated_change_at_a_relaxed_volume_eV": {"solution_energy": -0.12, "barrier": -0.11}, "at_the_top": {"neighbours": {"Mo": {"count": 8, "shortest_Å": 2.36, "mean_Å": 2.64}}, "charge_e": -0.26, "volume_Å³": 13.6, "moment_μB": 0.0}, "moving_most_across_the_top": "the guest", "at_the_end": {"neighbours": {"Mo": {"count": 9, "shortest_Å": 2.35, "mean_Å": 2.65}}, "charge_e": -0.42, "volume_Å³": 14.0, "moment_μB": 0.0}, "jump_Å": 2.32, "neighbours_left_behind": 5, "other_atoms_that_moved_over_1_Å": ["Mo 1.2"], "band": [[0.0, 0.0], [0.0, 0.02], [0.3, 0.42], [0.7, 1.33], [1.2, 1.96], [1.6, 2.18], [2.0, 2.05], [2.3, 1.91]], "other_bands'_tops_eV": ["2.18", "2.88 (unfinished)", "3.02 (unfinished)", "3.03 (unfinished)"], "moved_with_spin": false, "rise_in_the_cell's_pressure_from_start_to_top_GPa": 1.07}}, {"cell": 2, "took_the_site_of_a_host_atom": "C", "solution_energy_eV": {"r²SCAN": 1.22, "PBEsol": 0.72, "RPBE": 1.09}, "barrier_eV": {"r²SCAN": 1.26, "PBEsol": 1.4}, "top_over_the_element_eV": {"r²SCAN": 2.49, "PBEsol": 2.12, "RPBE": 2.39}, "end_over_start_eV": {"r²SCAN": 0.88, "PBEsol": 1.07, "RPBE": 1.04}, "log10_of_the_hop's_rate_per_s": {"100 °C": {"r²SCAN": -4.2, "PBEsol": -6.0, "RPBE": -4.8, "spread": 1.8}, "400 °C": {"r²SCAN": 3.7, "PBEsol": 2.7, "RPBE": 3.4, "spread": 1.0}}, "in_r²SCAN": {"start's_distance_from_the_void_Å": 1.4, "at_the_start": {"neighbours": {"Mo": {"count": 8, "shortest_Å": 2.4, "mean_Å": 2.62}}, "charge_e": -0.07, "volume_Å³": 12.8, "moment_μB": 0.0, "atoms_near": "Mo -1.55 1.70 -0.70; C 1.96 -0.14 -1.53; Mo 1.04 -2.04 -1.04; C 1.04 -0.25 2.30; Mo 2.46 0.08 0.61; Mo -1.29 -0.85 -2.08; Mo 0.12 -2.06 1.59; Mo -0.94 0.49 2.38; Mo 1.28 1.94 -1.42; Mo -2.82 -0.90 0.40; C -2.12 2.08 1.22; C -1.92 -1.25 2.27; Mo -0.15 3.00 1.46"}, "host_atoms_displaced_over_1_Å_at_the_start": {"C": 2}, "rise_in_the_cell's_pressure_on_insertion_GPa": 2.61, "estimated_change_at_a_relaxed_volume_eV": {"solution_energy": -0.1, "barrier": -0.04}, "at_the_top": {"neighbours": {"C": {"count": 1, "shortest_Å": 2.32, "mean_Å": 2.32}, "Mo": {"count": 7, "shortest_Å": 2.4, "mean_Å": 2.53}}, "charge_e": -0.15, "volume_Å³": 13.0, "moment_μB": 0.0, "atoms_near": "C 0.34 -1.65 1.59; Mo 1.89 -1.48 -0.08; Mo 0.61 0.41 -2.31; Mo -1.10 1.84 1.21; Mo -2.20 0.11 -1.17; Mo -1.66 -0.85 1.80; Mo 1.10 0.17 2.36; Mo 2.18 1.71 0.02; C -2.84 0.67 0.72; C 1.30 -1.61 -2.19; C 0.28 3.05 0.21; C -0.81 0.77 3.02; C -1.27 1.42 -2.68; Mo -0.97 2.99 -1.48; Mo -0.55 -3.38 0.83"}, "moving_most_across_the_top": "the guest", "at_the_end": {"neighbours": {"C": {"count": 1, "shortest_Å": 2.42, "mean_Å": 2.42}, "Mo": {"count": 8, "shortest_Å": 2.43, "mean_Å": 2.6}}, "charge_e": -0.27, "volume_Å³": 13.4, "moment_μB": 0.0}, "jump_Å": 2.3, "neighbours_left_behind": 4, "other_atoms_that_moved_over_1_Å": [], "band": [[0.0, 0.0], [0.3, 0.24], [0.8, 0.87], [1.3, 1.24], [1.7, 1.32], [2.0, 1.13], [2.3, 0.94]], "other_bands'_tops_eV": ["1.32", "1.63 (unfinished)", "1.73 (unfinished)"], "moved_with_spin": false, "rise_in_the_cell's_pressure_from_start_to_top_GPa": 0.53}}, {"cell": 2, "solution_energy_eV": {"r²SCAN": 1.74, "PBEsol": 1.6, "RPBE": 1.72}, "barrier_eV": {"r²SCAN": 1.45, "RPBE": 1.48}, "top_over_the_element_eV": {"r²SCAN": 3.18, "PBEsol": 3.1, "RPBE": 3.21}, "end_over_start_eV": {"r²SCAN": 1.1, "PBEsol": 1.19, "RPBE": 1.17}, "log10_of_the_hop's_rate_per_s": {"100 °C": {"r²SCAN": -6.6, "PBEsol": -7.3, "RPBE": -7.2, "spread": 0.7}, "400 °C": {"r²SCAN": 2.3, "PBEsol": 2.0, "RPBE": 2.0, "spread": 0.3}}, "in_r²SCAN": {"start's_distance_from_the_void_Å": 1.8, "at_the_start": {"neighbours": {"Mo": {"count": 7, "shortest_Å": 2.46, "mean_Å": 2.58}}, "charge_e": -0.2, "volume_Å³": 13.7, "moment_μB": 0.0}, "host_atoms_displaced_over_1_Å_at_the_start": {"C": 1, "Mo": 1}, "rise_in_the_cell's_pressure_on_insertion_GPa": 3.53, "estimated_change_at_a_relaxed_volume_eV": {"solution_energy": -0.18, "barrier": 0.0}, "at_the_top": {"neighbours": {"C": {"count": 2, "shortest_Å": 1.95, "mean_Å": 2.13}, "Mo": {"count": 7, "shortest_Å": 2.4, "mean_Å": 2.49}}, "charge_e": 0.15, "volume_Å³": 10.7, "moment_μB": 0.0, "atoms_near": "C -0.53 -0.51 1.81; C 0.71 -2.04 -0.80; Mo 0.04 -0.73 -2.28; Mo 1.12 1.97 0.91; Mo -0.53 1.99 -1.35; Mo -1.35 -2.06 0.12; Mo -1.71 1.23 1.35; Mo 2.43 -0.30 -0.65; Mo 1.30 -1.62 1.65; C 1.13 1.05 -2.25; C -0.86 3.02 0.68; Mo -3.15 0.29 -0.65"}, "moving_most_across_the_top": "Mo, 2.5 Å from the guest", "at_the_end": {"neighbours": {"C": {"count": 2, "shortest_Å": 1.93, "mean_Å": 2.12}, "Mo": {"count": 7, "shortest_Å": 2.38, "mean_Å": 2.51}}, "charge_e": 0.15, "volume_Å³": 10.8, "moment_μB": 0.0}, "jump_Å": 2.13, "neighbours_left_behind": 3, "other_atoms_that_moved_over_1_Å": ["Mo 1.1", "Mo 1.1"], "band": [[0.0, 0.0], [0.1, 0.34], [0.2, 0.71], [0.3, 0.92], [0.5, 0.96], [1.1, 1.15], [1.6, 1.08], [1.9, 1.27], [2.1], [2.1, 0.96]], "other_bands'_tops_eV": ["1.60", "1.22 (to no well)", "2.37 (unfinished)", "3.43 (unfinished)"], "moved_with_spin": false, "rise_in_the_cell's_pressure_from_start_to_top_GPa": 0.01}}, {"cell": 3, "barrier_eV": {"PBEsol": 1.25, "RPBE": 1.14}, "end_over_start_eV": {"PBEsol": 0.05, "RPBE": -0.16}, "log10_of_the_hop's_rate_per_s": {"100 °C": {"r²SCAN": -3.0, "PBEsol": -3.9, "RPBE": -2.5, "spread": 1.4}, "400 °C": {"r²SCAN": 4.3, "PBEsol": 3.8, "RPBE": 4.6, "spread": 0.8}}, "in_r²SCAN": {"start's_distance_from_the_void_Å": 0.4, "at_the_start": {"neighbours": {"C": {"count": 3, "shortest_Å": 2.12, "mean_Å": 2.21}, "Mo": {"count": 8, "shortest_Å": 2.5, "mean_Å": 2.72}}, "charge_e": 0.45, "volume_Å³": 11.6, "moment_μB": 0.0}, "host_atoms_displaced_over_1_Å_at_the_start": {"C": 1}, "rise_in_the_cell's_pressure_on_insertion_GPa": 2.63, "estimated_change_at_a_relaxed_volume_eV": {"solution_energy": -0.1, "barrier": -0.06}, "at_the_top": {"neighbours": {"C": {"count": 1, "shortest_Å": 2.03, "mean_Å": 2.03}, "Mo": {"count": 6, "shortest_Å": 2.33, "mean_Å": 2.56}}, "charge_e": 0.21, "volume_Å³": 12.1, "moment_μB": 0.0}, "moving_most_across_the_top": "the guest", "at_the_end": {"neighbours": {"C": {"count": 1, "shortest_Å": 2.05, "mean_Å": 2.05}, "Mo": {"count": 8, "shortest_Å": 2.48, "mean_Å": 2.63}}, "charge_e": -0.11, "volume_Å³": 12.8, "moment_μB": 0.0}, "jump_Å": 3.85, "neighbours_left_behind": 9, "other_atoms_that_moved_over_1_Å": ["C 1.6", "Mo 1.1"], "band": [[0.0, 0.0], [0.2, 0.75], [0.4, 0.4], [0.8, 0.83], [1.8, 1.33], [1.4, 1.16], [0.8, 0.76], [2.2], [3.2, 0.7], [3.6, 0.22], [3.9, -0.04]], "other_bands'_tops_eV": ["1.95", "2.01 (unfinished)", "2.12 (unfinished)", "2.15 (unfinished)", "2.33 (unfinished)"], "proposed_paths_that_gave_no_band": 1, "moved_with_spin": false, "rise_in_the_cell's_pressure_from_start_to_top_GPa": 0.7}}, {"cell": 3, "solution_energy_eV": {"r²SCAN": 1.8, "PBEsol": 1.72, "RPBE": 1.93}, "barrier_eV": {"r²SCAN": 0.84, "PBEsol": 0.57, "RPBE": 0.65}, "top_over_the_element_eV": {"r²SCAN": 2.64, "PBEsol": 2.29, "RPBE": 2.58}, "end_over_start_eV": {"r²SCAN": -1.05, "PBEsol": -1.21, "RPBE": -1.13}, "log10_of_the_hop's_rate_per_s": {"100 °C": {"r²SCAN": 1.5, "PBEsol": 5.2, "RPBE": 4.1, "spread": 3.7}, "400 °C": {"r²SCAN": 6.9, "PBEsol": 8.9, "RPBE": 8.3, "spread": 2.0}}, "in_r²SCAN": {"start's_distance_from_the_void_Å": 0.4, "at_the_start": {"neighbours": {"C": {"count": 1, "shortest_Å": 2.3, "mean_Å": 2.3}, "Mo": {"count": 8, "shortest_Å": 2.34, "mean_Å": 2.63}}, "charge_e": -0.07, "volume_Å³": 12.6, "moment_μB": 0.0, "atoms_near": "C 2.10 0.62 0.69; Mo -1.51 1.76 -0.29; Mo 1.01 -0.64 2.13; Mo -0.81 -2.32 0.44; Mo 1.39 1.44 -1.54; Mo 0.08 -0.67 -2.49; Mo 2.44 -0.98 -0.62; C 1.37 -2.30 0.80; Mo -2.36 -0.58 -1.62; Mo 1.20 2.50 1.12; C -1.09 -1.39 2.49; C -1.10 -2.49 -1.72; Mo -1.20 0.76 2.89; C -2.81 1.12 1.52; Mo -3.00 -0.93 1.36; C -0.79 3.36 0.91"}, "host_atoms_displaced_over_1_Å_at_the_start": {}, "rise_in_the_cell's_pressure_on_insertion_GPa": 2.76, "estimated_change_at_a_relaxed_volume_eV": {"solution_energy": -0.11, "barrier": 0.01}, "at_the_top": {"neighbours": {"C": {"count": 1, "shortest_Å": 2.1, "mean_Å": 2.1}, "Mo": {"count": 8, "shortest_Å": 2.43, "mean_Å": 2.7}}, "charge_e": -0.07, "volume_Å³": 13.5, "moment_μB": 0.0}, "moving_most_across_the_top": "Mo, 2.5 Å from the guest", "at_the_end": {"neighbours": {"C": {"count": 1, "shortest_Å": 2.37, "mean_Å": 2.37}, "Mo": {"count": 10, "shortest_Å": 2.56, "mean_Å": 2.78}}, "charge_e": -0.17, "volume_Å³": 14.1, "moment_μB": 0.0}, "jump_Å": 2.2, "neighbours_left_behind": 3, "other_atoms_that_moved_over_1_Å": ["Mo 2.3", "Mo 2.1", "Mo 1.3", "C 1.2", "Mo 1.2"], "band": [[0.0, 0.0], [0.3, 0.31], [0.5, 0.39], [0.9, 0.71], [1.3, 1.0], [1.8, 0.3], [2.1, 0.05], [2.1, -0.19], [2.1, -0.93], [2.2, -0.95]], "band's_warnings": ["neb_end_point"], "other_bands'_tops_eV": ["1.00", "1.19 (unfinished)", "1.22 (unfinished)", "1.45 (unfinished)", "1.86 (unfinished)"], "moved_with_spin": false, "rise_in_the_cell's_pressure_from_start_to_top_GPa": -0.17}}], "run_times": ["a search for paths on the learned potential PET-MAD-S 1.6 (109 atoms): 5,614 s on 16 vCPUs (Intel Xeon).", "r²SCAN relaxations and elastic bands in our DFT code, for a guest in a void, 15 runs (109 atoms): 26 to 100 s each on one H100.", "searches for saddles and their ends with a learned potential, and not DFT, 7 runs (109 atoms): 46 to 132 s each on one shared H100.", "a search for paths on the learned potential PET-MAD-S 1.6 (109 atoms): 2,053 s on 4 vCPUs (AMD EPYC 9755).", "searches for lower electronic states, and single points in r²SCAN, PBEsol and RPBE, in our DFT code, 8 runs (108 to 109 atoms): 29 to 95 s each on one H100.", "r²SCAN relaxation of an element's crystal in our DFT code (4 atoms): 23 s on 8 vCPUs (AMD EPYC).", "PBEsol relaxation of an element's crystal in our DFT code (4 atoms): 18 s on 8 vCPUs (AMD EPYC).", "RPBE relaxation of an element's crystal in our DFT code (4 atoms): 18 s on 8 vCPUs (AMD EPYC).", "searches for lower electronic states, and single points in r²SCAN, PBEsol and RPBE, in our DFT code (108 atoms): 27 s on one H200."]}